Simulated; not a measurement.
{"formula": "SrAgP", "space_group": "I4_1md", "property": "electric field gradients and quadrupole couplings", "method": {"name": "r²SCAN", "program": "dft", "known_error": "In our tests on 74 crystals, 83 quadrupole couplings of various elements lay typically 10% from the measured ones, and within 25% four times in five, though small ones can be far off."}, "notes": ["The gradients are for atoms at rest. Vzz is the tensor's principal value of largest size. A coupling is the size of eQVzz/h, for the isotope's tabulated quadrupole moment Q (Stone, IAEA, INDC(NDS)-0833, 2021)."], "caution": "The crystal's structure or ground state is in some doubt; see the notes after the results.", "values": {"sites": {"Sr": {"Vzz_1e21_V_per_m2": -2.5, "asymmetry": 0.56, "Vzz_axis": "at right angles to c", "isotope": "87Sr", "quadrupole_coupling_size_MHz": 18.4, "highest_NQR_line_MHz": 2.99}, "Ag": {"Vzz_1e21_V_per_m2": 24.7, "asymmetry": 0.0}, "P": {"Vzz_1e21_V_per_m2": -4.5, "asymmetry": 0.12}}}, "structure": {"cell": {"a": 4.324, "c": 15.198}, "sites": [["Sr", "4a", 0, 0, 0], ["Ag", "4a", 0, 0, 0.4161], ["P", "4a", 0, 0, 0.5823]], "relaxed_in": "r²SCAN", "starting_structure": "a calculated one from the Alexandria database"}, "ground_state": {"method": "r²SCAN", "program": "dft", "energy_above_hull_meV_per_atom": 61, "magnetic_order": "none"}, "notes_on_the_results": {"notes": ["The remaining notes are on the crystal's structure and ground state.", "The crystal lies 61 meV per atom above another structure of this formula, a measured one (COD 7209350) in space group P6_3/mmc.", "In r²SCAN, a gap as narrow as this crystal's is often half the real one, or less."]}, "run_times": {"this_property": ["r²SCAN single point with electric field gradients (6 atoms, 288 k-points): 10 s on 4 vCPUs (AMD EPYC)."]}}